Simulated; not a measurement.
{"formula": "BaMnS2", "space_group": "P4/nmm", "property": "Bader charges", "method": {"name": "r²SCAN+rVV10, with Bader's analysis of the density", "program": "our DFT code", "known_error": "In our tests on over 100 crystals, our DFT code's and VASP's mean charges of an element differed by 0.01 e in the median, and by about 0.3 e at most, in perchlorates, where our DFT code's match a calculation with all the electrons."}, "notes": ["Sites are numbered by element in the order of the structure's list, and are given only where an element's atoms differ by 0.05 e or more.", "A Bader charge is not an oxidation state: in a salt it's usually smaller, and in an alloy it also counts how the atoms share the space.", "Our own script averages the atoms' charges, and gives any maximum of the density on a bond between two like atoms of a non-metal or metalloid to those atoms.", "The remaining notes are on the crystal's structure and ground state.", "Without a U, the gap in r²SCAN+rVV10 of a compound with moments on an open d shell can be several times too narrow.", "r²SCAN+rVV10 can choose the wrong magnetic order, or give one to a crystal that really has none."], "caution": "The crystal's structure or ground state is in some doubt; see the notes after the results.", "values": {"mean_charges_e": {"Ba": 1.49, "Mn": 1.16, "S": -1.33}, "charges_of_unlike_sites_e": {"S1": -1.28, "S2": -1.37}, "mean_basin_volumes_Å3": {"Ba": 27.0, "Mn": 11.7, "S": 29.6}}, "structure": {"origin_choice": 2, "cell": {"a": 4.663, "c": 9.001}, "sites": [["Ba", "2c", 0.25, 0.25, 0.3037], ["Mn", "2c", 0.25, 0.25, 0.9074], ["S", "2a", 0.75, 0.25, 0], ["S", "2c", 0.25, 0.25, 0.6468]], "relaxed_in": "r²SCAN+rVV10", "starting_structure": "a calculated one from the Alexandria database"}, "ground_state": {"method": "r²SCAN+rVV10", "program": "our DFT code", "energy_above_hull_meV_per_atom": 37, "magnetic_order": "antiferromagnetic"}, "notes_on_the_results": {"notes": ["The remaining notes are on the crystal's structure and ground state.", "The crystal lies 37 meV per atom above another structure of this formula, one from the Materials Project in space group Pnma."]}, "run_times": {"this_property": ["Our DFT code, r²SCAN+rVV10 single point with Bader charges (16 atoms, 96 k-points, spin-polarised): 20 s on 16 vCPUs (AMD EPYC)."]}}